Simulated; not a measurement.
{"formula": "AuSb3", "space_group": "R-3m", "property": "Mössbauer parameters", "of": {"nucleus": "197Au"}, "method": {"name": "r²SCAN+rVV10", "program": "dft", "known_error": "Those of linear gold(I) were 11 to 38% too small, and those of square-planar gold(III) up to 1.9 mm/s off, most of all where the measured one is near zero."}, "notes": ["Spin–orbit coupling is left out, which can move the gradients at and beside Au and Sb. In our tests it moved some heavy elements' by next to nothing, and Bi's in Bi₂Se₃ by over half.", "The line was fitted to shifts from −1.47 to +2.45 mm/s, so one outside that range may be further off."], "structure": {"cell": {"a": 4.166, "c": 20.38}, "sites": [["Au", "3a", 0, 0, 0], ["Sb", "3b", 0, 0, 0.5], ["Sb", "6c", 0, 0, 0.259]], "relaxed_in": "r²SCAN+rVV10", "starting_structure": "a calculated one from the Alexandria database"}, "values": {"sites": {"Au": {"isomer_shift_mm_per_s": null, "quadrupole_splitting_mm_per_s": 0.31, "Vzz_1e21_V_per_m2": 2.95, "asymmetry": 0, "Vzz_axis": "along c"}}}, "ground_state": {"method": "r²SCAN+rVV10", "program": "dft", "energy_above_hull_meV_per_atom": 43, "magnetic_order": "none"}, "notes_on_the_results": {"notes": ["The parameters are for atoms at rest. Velocities are for the γ ray of 77.3 keV. The splitting has the sign of eQVzz, for the ground level's tabulated quadrupole moment Q of +547 mb (Stone, IAEA, INDC(NDS)-0833, 2021).", "At Au the isomer shift comes out as +3.34 mm/s.", "By Löwdin's projections in the DFT code, Au's d orbitals hold 9.61 electrons, and dxy + dx²−y² − (dxz + dyz)/2 − dz² is −0.02, with z along the axis of Vzz. These counts move charge from anions to cations, so they compare only between sites with like neighbours, and to about 0.03 electron. A positive imbalance makes Vzz more positive, but uneven p orbitals, which aren't counted, often outweigh it.", "The isomer shift is against a source in Pt, from the density at the nucleus by a straight line that is fitted to the measured shifts of 12 sites. It misses those by nearly a fifth of their range, so the shift isn't given as a value."]}, "run_times": {"this_property": ["r²SCAN+rVV10 single point with electric field gradients (4 atoms, 10,976 k-points): 2.2 min on 4 vCPUs (Intel Xeon).", "r²SCAN+rVV10 single point with electric field gradients on a coarser k-mesh as a check (4 atoms, 4,000 k-points): 54 s on 4 vCPUs (Intel Xeon).", "r²SCAN+rVV10 single point (4 atoms, 2,048 k-points): 48 s on 4 vCPUs (Intel Xeon).", "Together these used 16 vCPU-minutes."]}}